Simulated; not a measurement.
{"material": "Al0.67Sc0.33N with La on 8.33% of the cation sites, as a (0001) film at -1% biaxial strain", "wanted": "its permittivity, stiffness and piezoelectric constants", "series": ["Wurtzites with 4 La on cation sites, in a cell of 48 formula units, as a film at -1% strain: the host changes", "Al0.67Sc0.33N with 4 X on cation sites, in a cell of 48 formula units, as a film at -1% strain: the element X changes", "Al0.67Sc0.33N with 4 La on cation sites, in a cell of 48 formula units, as a film: the strain changes", "Al0.67Sc0.33N with n La on cation sites, in a cell of 48 formula units, as a film at -1% strain: the number n changes"], "method": "Plane-wave PAW DFT in our DFT code, at 0 K, in a neutral periodic cell of 48 formula units, Al28Sc16La4N48, with a smooth cutoff centred at 570 eV (510 in HSE06). Structures were searched with the learned potential PET-MAD, and relaxed on the forces of r²SCAN+rVV10. The cations are in one fixed quasi-random arrangement. The film is a bulk cell with no surfaces, whose plane is held at this strain from the same composition's stress-free wurtzite phase (positive is tensile). Its height is free. Values in r²SCAN, PBEsol and LDA are each relaxed again in that functional, on its own lattice. Gaps are between the last filled and the first empty level on four k-points that include Γ, after a search for lower electronic states, and HSE06's are on the r²SCAN+rVV10 structures. Optical permittivities and Born charges are by perturbation theory, on k-points that our DFT code refines. The ions' harmonic response, the stiffness and the Berry phases are by finite differences on the k-point (¼, ¼, ¼).", "definitions": "Permittivities are relative and at fixed strain, stiffnesses are at fixed field, and piezoelectric constants are the proper ones. All are those of one domain, with no part from moving walls, hopping defects or a change of phase. Axis 3 is c, from a cation to the anion that it bonds along c, and the tensors are averaged about it. d33f = e33/C33 and e31f = e31 − e33·C13/C33 are a clamped film's, kt² = e33²/(e33² + ε₀·ε33·C33), and the sound speed is the longitudinal one at open circuit. Stiffnesses are the slopes of the stress in the strained state, and C13 is that of σ3. The effective polar frequency is that at which one vibration with all the Born charges' strength would give the ions' part of the permittivity. The shifts are means along axis 3, for a field or a strain along it, and linearity is tested only there. Coordinations are Hoppe's effective ones.", "known_errors": ["Mean errors of r²SCAN+rVV10 against measurements at room temperature, with marks that were set beforehand: undoped wurtzites' stiffness, 5% on 15 values (mark 10%); undoped wurtzites' piezoelectric constants, 17% on 6 values (mark 20%); undoped wurtzites' static permittivity, 8% on 5 values (mark 15%); AlScN's stiffness, 5% on 14 values (mark 10%) and 8% on 6 changes with doping (mark 50%); AlScN's piezoelectric constants e, 10% on 11 values (mark 20%) and 22% on 2 changes with doping (mark 50%); AlScN's piezoelectric constants d, 13% on 7 values (mark 30%); d33 in wurtzite alloys other than AlScN, 57% on 4 values (mark 30%), which misses; their gain in d33, 37% on 6 changes with doping (mark 50%); AlN alloys' coupling, 36% on 7 values (mark 30%) and 65% on 2 changes with doping (mark 50%), which misses; AlN alloys' sound speed, 6% on 5 values (mark 7%) and 20% on 3 changes with doping (mark 50%); AlN alloys' static permittivity, 19% on 8 values (mark 20%); wurtzites' optical permittivity, 12% on 11 values (mark 10%) and 37% on 5 changes with doping (mark 50%), which misses.", "For AlN and its alloys alone, the sizes were off by these amounts: static permittivity −35 to +15% (9 values); constants e −13 to +24% (14 values); constants d −22 to +28% (9 values); coupling −4 to +94% (7 values); stiffness −16 to +14% (19 values); optical permittivity −6 to −3% (3 values).", "Most alloys' measured values are films' or resonators', and laboratories differ by up to about half, so that error may not all be the method's. Strained films, GaN's piezoelectric constants and hosts other than AlN, GaN and ZnO weren't checked against measurements.", "Against denser k-meshes, in three alloys, the semilocal permittivities, stiffnesses and e33 moved by 0.2% at most, and the shears' e by under 2%.", "In 8 polar cells VASP, along our DFT code's patterns of shifts, differed on average by 12.6% in the ions' part of ε33, 1.2% in e33 and 0.3% in C33.", "In 12 nitride alloys, the standard deviation between two or three quasi-random arrangements was 0 to 8% in e33, 1 to 12% in d33f and 0 to 5% in ε33."], "phases": {"wurtzite": {"static_permittivity_33": {"r²SCAN+rVV10": 14.61, "r²SCAN": 14.62, "PBEsol": 15.63, "LDA": 15.47}, "static_permittivity_11": {"r²SCAN+rVV10": 11.23, "r²SCAN": 11.24, "PBEsol": 11.89, "LDA": 11.76}, "optical_permittivity_33": {"r²SCAN+rVV10": 5.57, "r²SCAN": 5.54, "PBEsol": 6.13, "LDA": 6.1}, "optical_permittivity_11": {"r²SCAN+rVV10": 5.46, "r²SCAN": 5.43, "PBEsol": 5.98, "LDA": 5.96}, "e33_C_per_m2": {"r²SCAN+rVV10": 2.17, "r²SCAN": 2.09, "PBEsol": 2.3, "LDA": 2.43}, "e31_C_per_m2": {"r²SCAN+rVV10": -0.64, "r²SCAN": -0.62, "PBEsol": -0.66, "LDA": -0.68}, "e15_C_per_m2": {"r²SCAN+rVV10": -0.52, "r²SCAN": -0.49, "PBEsol": -0.52, "LDA": -0.55}, "d33f_pm_per_V": {"r²SCAN+rVV10": 9.5, "r²SCAN": 9.17, "PBEsol": 11.04, "LDA": 11.14}, "e31f_C_per_m2": {"r²SCAN+rVV10": -1.79, "r²SCAN": -1.71, "PBEsol": -1.98, "LDA": -2.09}, "thickness_coupling_kt2_percent": {"r²SCAN+rVV10": 13.7, "r²SCAN": 12.9, "PBEsol": 15.5, "LDA": 16.5}, "C33_GPa": {"r²SCAN+rVV10": 229, "r²SCAN": 228, "PBEsol": 209, "LDA": 218}, "C11_GPa": {"r²SCAN+rVV10": 260, "r²SCAN": 260, "PBEsol": 246, "LDA": 256}, "C12_GPa": {"r²SCAN+rVV10": 144, "r²SCAN": 141, "PBEsol": 139, "LDA": 147}, "C13_GPa": {"r²SCAN+rVV10": 121, "r²SCAN": 119, "PBEsol": 119, "LDA": 127}, "C44_GPa": {"r²SCAN+rVV10": 75, "r²SCAN": 75, "PBEsol": 70, "LDA": 73}, "sound_speed_along_c_km_per_s": {"r²SCAN+rVV10": 8.29, "r²SCAN": 8.26, "PBEsol": 8.0, "LDA": 8.12}, "gap_eV": {"r²SCAN+rVV10": 3.01, "r²SCAN": 3.03, "PBEsol": 2.56, "LDA": 2.59, "HSE06": 3.84}, "lattice_constants_A": {"r²SCAN+rVV10": [3.296, 5.155], "r²SCAN": [3.3, 5.17], "PBEsol": [3.3, 5.136], "LDA": [3.275, 5.085]}, "what_explains_them_in_r²SCAN+rVV10": {"c_over_a": 1.564, "mean_u": 0.3914, "least_and_most_buckling_of_a_column_A": [0.23, 0.72], "volume_per_cation_site_A3": 24.25, "density_g_per_cm3": 3.856, "by_element": {"Al": {"coordination": 4.0, "bond_A": 1.911, "bader_charge_e": 2.49, "born_charge_11_33_e": [2.67, 2.73], "shift_against_N_pm_per_MV_per_cm": 0.29, "shift_against_N_pm_per_percent_of_strain": 0.88}, "Sc": {"coordination": 4.0, "bond_A": 2.087, "bader_charge_e": 1.87, "born_charge_11_33_e": [3.07, 3.3], "shift_against_N_pm_per_MV_per_cm": 0.52, "shift_against_N_pm_per_percent_of_strain": 2.16}, "La": {"coordination": 4.0, "bond_A": 2.33, "bader_charge_e": 1.79, "born_charge_11_33_e": [3.85, 3.8], "shift_against_N_pm_per_MV_per_cm": 0.43, "shift_against_N_pm_per_percent_of_strain": 1.5}, "N": {"coordination": 3.6, "bond_A": 1.963, "bader_charge_e": -2.22, "born_charge_11_33_e": [-2.9, -3.01]}}, "mean_stress_in_the_plane_GPa": -2.6, "effective_polar_frequency_11_33_per_cm": [544, 451], "ions'_part_of_the_permittivity_33": {"linear": 9.04, "between fields of ±1 MV/cm": 9.02}, "with_the_ions_clamped": {"e33_C_per_m2": -0.62, "C33_GPa": 358}, "ions'_part_of_e33_C_per_m2": {"linear": 2.79, "between strains of ±0.5%": 2.8}}}}, "changes": {"from": "Al0.67Sc0.33N with La on 8.33% of the cation sites, as a (0001) film at 0% biaxial strain", "the wurtzite phase's static permittivity along c": {"r²SCAN+rVV10": -0.5, "r²SCAN": -0.52, "PBEsol": -0.58, "LDA": -0.54, "methods_agree_on_the_sign": "yes"}, "the wurtzite phase's e33, in C/m²": {"r²SCAN+rVV10": -0.23, "r²SCAN": -0.23, "PBEsol": -0.25, "LDA": -0.23, "methods_agree_on_the_sign": "yes"}, "the wurtzite phase's d33 with its plane clamped, in pm/V": {"r²SCAN+rVV10": -1.72, "r²SCAN": -1.75, "PBEsol": -2.12, "LDA": -1.97, "methods_agree_on_the_sign": "yes"}, "the wurtzite phase's thickness coupling kt², in %": {"r²SCAN+rVV10": -3.0, "r²SCAN": -3.0, "PBEsol": -3.4, "LDA": -3.2, "methods_agree_on_the_sign": "yes"}, "the wurtzite phase's C33, in GPa": {"r²SCAN+rVV10": 16, "r²SCAN": 15, "PBEsol": 16, "LDA": 15, "methods_agree_on_the_sign": "yes"}}, "r²SCAN+rVV10_structure_of_the_wurtzite_phase": {"cell_A": [[9.888, 0.0, 0.0], [0.0, 11.418, 0.0], [0.0, 0.0, 10.31]], "fractional_positions": {"Al": "0.9973 0.0092 0.9985; 0.1609 0.2370 0.0160; 0.9967 0.1528 0.2532; 0.9946 0.9982 0.4976; 0.1561 0.2425 0.4961; 0.9974 0.1448 0.7466; 0.1647 0.9306 0.2497; 0.9981 0.4975 0.5139; 0.9960 0.6724 0.7502; 0.1618 0.9212 0.7503; 0.3376 0.1693 0.2620; 0.5091 0.4075 0.2730; 0.5101 0.2427 0.4995; 0.3323 0.4926 0.0259; 0.4982 0.7649 0.9979; 0.5089 0.9246 0.2545; 0.5091 0.7571 0.5010; 0.4984 0.9151 0.7413; 0.8359 0.2369 0.0114; 0.6653 0.1620 0.2557; 0.6719 0.9965 0.5005; 0.8343 0.2321 0.4994; 0.6709 0.1507 0.7429; 0.8256 0.9289 0.2505; 0.6734 0.5060 0.5030; 0.8337 0.7551 0.5194; 0.6664 0.6859 0.7389; 0.8355 0.9236 0.7442", "Sc": "0.1668 0.4002 0.2419; 0.9980 0.4971 0.0158; 0.1681 0.7582 0.9718; 0.1716 0.7556 0.5226; 0.3227 0.0004 0.0114; 0.4920 0.2510 0.9931; 0.3343 0.9963 0.4750; 0.3322 0.1505 0.7340; 0.4994 0.4164 0.7163; 0.3425 0.6818 0.2270; 0.3340 0.5047 0.4715; 0.3540 0.6687 0.7583; 0.6629 0.0033 0.9908; 0.8307 0.4025 0.2607; 0.8292 0.7689 0.9795; 0.6632 0.6801 0.2625", "La": "0.1826 0.4045 0.7657; 0.0030 0.6927 0.2599; 0.8280 0.3957 0.7483; 0.6445 0.5134 0.0008", "N": "0.9955 0.9974 0.1877; 0.1647 0.2192 0.1987; 0.9963 0.1582 0.4360; 0.1501 0.4066 0.4548; 0.0008 0.9888 0.6825; 0.1493 0.2190 0.6760; 0.9996 0.1697 0.9394; 0.1747 0.4035 0.0077; 0.9961 0.4959 0.2124; 0.1872 0.7867 0.1687; 0.9929 0.6647 0.4864; 0.1460 0.9176 0.4309; 0.0043 0.5166 0.6991; 0.1654 0.7554 0.7295; 0.9931 0.6650 0.9396; 0.1506 0.9368 0.9304; 0.3398 0.0066 0.2255; 0.5029 0.2499 0.2058; 0.3351 0.1815 0.4472; 0.5185 0.4072 0.4597; 0.3298 0.9775 0.6805; 0.5169 0.2334 0.6831; 0.3163 0.1680 0.9397; 0.4566 0.4135 0.9186; 0.3536 0.4911 0.2146; 0.5080 0.7755 0.1788; 0.3465 0.6875 0.4351; 0.5216 0.9124 0.4366; 0.3408 0.5163 0.6653; 0.5114 0.7632 0.6807; 0.3503 0.6535 0.9715; 0.4843 0.9157 0.9266; 0.6635 0.0072 0.1968; 0.8329 0.2246 0.1959; 0.6683 0.1588 0.4406; 0.8336 0.4073 0.4754; 0.6641 0.9918 0.6902; 0.8359 0.2026 0.6771; 0.6754 0.1751 0.9284; 0.8355 0.3969 0.9836; 0.6590 0.4996 0.2311; 0.8118 0.7783 0.1796; 0.6754 0.6726 0.4629; 0.8340 0.9152 0.4423; 0.6582 0.5271 0.6915; 0.8352 0.7610 0.7040; 0.6497 0.7008 0.9201; 0.8437 0.9411 0.9257"}}, "run_times": ["one phase's search with PET-MAD, and its r²SCAN+rVV10 relaxations in our DFT code, 2 runs (96 atoms): 187 to 285 s each on 8 vCPUs (AMD EPYC).", "one phase's r²SCAN+rVV10 relaxations in our DFT code as a clamped film, with starts and steps from PET-MAD (96 atoms): 119 s on 8 vCPUs (AMD EPYC).", "r²SCAN+rVV10 relaxations and responses to fields and strains, for 1 phase, in our DFT code (96 atoms): 1,201 s on 16 vCPUs (AMD EPYC).", "the phases relaxed again in r²SCAN, in our DFT code, with steps from PET-MAD (96 atoms): 161 s on 8 vCPUs (Intel Xeon).", "r²SCAN relaxations and responses to fields and strains, for 1 phase, in our DFT code (96 atoms): 881 s on 16 vCPUs (Intel Xeon 6975P-C).", "the phases relaxed again in PBEsol, in our DFT code, with steps from PET-MAD (96 atoms): 84 s on 8 vCPUs (Intel Xeon).", "PBEsol relaxations and responses to fields and strains, for 1 phase, in our DFT code (96 atoms): 514 s on 16 vCPUs (Intel Xeon 6975P-C).", "the phases relaxed again in LDA, in our DFT code, with steps from PET-MAD (96 atoms): 75 s on 8 vCPUs (AMD EPYC).", "LDA relaxations and responses to fields and strains, for 1 phase, in our DFT code (96 atoms): 428 s on 16 vCPUs (Intel Xeon 6975P-C).", "HSE06 single points in our DFT code, with a search for lower electronic states (96 atoms): 187 s on 16 vCPUs (AMD EPYC)."]}